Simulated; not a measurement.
{"formula": "AuIrF6", "space_group": "P-1", "property": "Mössbauer parameters", "of": {"nucleus": "197Au"}, "method": {"name": "r²SCAN+rVV10", "program": "dft", "known_error": "Those of linear gold(I) were 11 to 38% too small, and those of square-planar gold(III) up to 1.9 mm/s off, most of all where the measured one is near zero. These runs use the DFT code's usual PAW data, as the ground state did."}, "notes": ["The hyperfine field rests on the calculated magnetic order, leaves out its orbital and dipolar parts, which can be as large, and isn't given as a value. It has hardly been tested at this nucleus, and may be several times off.", "Spin–orbit coupling is left out, which can move the gradients at and beside Au and Ir. In our tests it moved some heavy elements' by next to nothing, and Bi's in Bi₂Se₃ by over half.", "The gradients are those of the magnetic state, whose order, uneven filling of the orbitals or slight distortion can give a site a gradient or an asymmetry that the structure's symmetry forbids.", "The line was fitted to shifts from −1.47 to +2.45 mm/s, so one outside that range may be further off.", "The remaining notes are on the crystal's structure and ground state.", "Without a U, the gap in r²SCAN+rVV10 of a compound with moments on an open d shell can be several times too narrow.", "The magnetic orders were compared without spin–orbit coupling, which is strong on Ir, and can change which is lowest.", "r²SCAN+rVV10 can choose the wrong magnetic order, or give one to a crystal that really has none."], "values": {"sites": {"Au": {"isomer_shift_mm_per_s": null, "quadrupole_splitting_mm_per_s": -2.0, "Vzz_1e21_V_per_m2": -18.4, "asymmetry": 0.38, "Vzz_axis": "at 80° to its shortest bond (to F)", "contact_hyperfine_field_T": null}}}, "structure": {"cell": {"a": 4.876, "b": 5.008, "c": 5.435, "alpha": 71.52, "beta": 74.35, "gamma": 60.97}, "sites": [["Au", "1a", 0, 0, 0], ["Ir", "1h", 0.5, 0.5, 0.5], ["F", "2i", 0.1154, 0.7444, 0.6984], ["F", "2i", 0.2485, 0.5508, 0.2458], ["F", "2i", 0.4751, 0.129, 0.7172]], "relaxed_in": "r²SCAN+rVV10", "starting_structure": "a calculated one from the Alexandria database"}, "ground_state": {"method": "r²SCAN+rVV10", "program": "dft", "energy_above_hull_meV_per_atom": 41, "magnetic_order": "ferromagnetic", "kind_of_order_is_decided_in_this_method": false}, "notes_on_the_results": {"notes": ["The parameters are for atoms at rest. Velocities are for the γ ray of 77.3 keV. The splitting has the sign of eQVzz, for the ground level's tabulated quadrupole moment Q of +547 mb (Stone, IAEA, INDC(NDS)-0833, 2021).", "At Au the isomer shift comes out as −6.82 mm/s.", "At Au the calculation gives a contact hyperfine field of −130.6 T, counted as positive along the crystal's net spin moment.", "By Löwdin's projections in the DFT code, Au's d orbitals hold 9.34 electrons, and dxy + dx²−y² − (dxz + dyz)/2 − dz² is −0.47, with z along the axis of Vzz. These counts move charge from anions to cations, so they compare only between sites with like neighbours, and to about 0.03 electron. A positive imbalance makes Vzz more positive, but uneven p orbitals, which aren't counted, often outweigh it.", "The isomer shift is against a source in Pt, from the density at the nucleus by a straight line that is fitted to the measured shifts of 12 sites. It misses those by nearly a fifth of their range, so the shift isn't given as a value.", "The remaining notes are on the crystal's structure and ground state.", "The crystal's relaxation began in space group C2/m with 8 atoms in the primitive cell, and didn't keep that symmetry.", "We don't give the band gap with spin–orbit coupling, which is in doubt."]}, "run_times": {"this_property": ["r²SCAN+rVV10 single point with electric field gradients (32 atoms, 288 k-points, spin-polarised): 4.5 min on 16 vCPUs (Intel Xeon).", "r²SCAN+rVV10 single point (32 atoms, 288 k-points, spin-polarised): 4.0 min on 16 vCPUs (AMD EPYC).", "Together these used 2.2 vCPU-hours."]}}